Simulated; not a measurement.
{"material": "Pt₃Pb on 4H-SiC(0001)", "family": "contacts to silicon carbide", "design": {"semiconductor": "4H-SiC", "face": "(0001)", "contact": "Pt3Pb"}, "name": "Pt₃Pb on 4H-SiC(0001)", "semiconductor": "4H-SiC", "semiconductor_face": "(0001)", "contact": "Pt3Pb", "contact_structure": "relaxed from COD 1523554", "contact_space_group": "Pm-3m", "spin": "none, so any magnetic order is left out", "terminating_element": null, "segregated_element": null, "method": "Periodic cells of alternating semiconductor and contact, each with two interfaces and its own orientation of the contact, which takes the strain. The learned potential PET-MAD chose each cell's endings and arrangement. Our DFT code then relaxed all but the semiconductor's middle in r²SCAN (PAW, 480 eV). A barrier joins r²SCAN's Fermi level to the bulk's HSE06 band edges through the electrostatic potential in that middle, with spin–orbit coupling in the valence edge. It is the named face's, and the interface energy is the mean of that face's and the opposite one's. The interface energy is against the bulk semiconductor and the strained contact, whose strain energy is the learned potential's, at the chemical potentials given, which are in the middle of any range that is left free, and against the pure element for any added atoms. That with no reservoir has each cell at the potentials that favour it least, of those that the two crystals allow. A relaxation has settled once its forces are under 0.12 eV/Å and the next step promises under 0.03 eV, or once they are under 0.35 eV/Å and two steps have gained under 0.03 eV.", "check_against_measurements": {"summary": "This method failed its comparison with measurements on such contacts. Against 8 published barriers of cleanly laid or reacted contacts on bare 6H-SiC, it was 0.39 eV off (root mean square), and 0.18 eV too high on average. Seven more, on oxygen-covered 3C-SiC, were 0.71 eV too low. Over all 15, the difference between two contacts was 0.51 eV off, which is worse than the 0.41 eV of predicting none, and had the right sign in only 12 of 23 pairs that differ by 0.2 eV or more. Most compounds, and interface energies, are unchecked. The calculated gaps are 0.11 to 0.14 eV under the measured ones in Hara's thesis (Kyoto University). So these values are this method's, and aren't known to be a real contact's.", "properties": {}}, "notes": ["on this polar face the barrier is rough, as the potential's slope in the semiconductor's middle is followed in a straight line to the face", "every interface is clean and at 0 K; the search lets the outer 3 to 4 Å of each crystal mix, which for a reactive metal can take up most or all of the contact, as that may be only 11 Å thick", "the search is short and can miss the lowest arrangement, and the barriers have no image lowering or band bending", "the k-mesh is shifted to leave out the zone's centre, so states at a band's very edge aren't sampled; a negative barrier means that the Fermi level lies in the band, and its size is rough", "VASP supplied the band edges' small steps from the k-mesh to the true extrema, and the spin–orbit shift", "the search could add or remove outer atoms, so the element that meets the contact needn't be the one that usually ends this face"], "caution": "Some of these results are doubtful; see the notes after them.", "electron_barrier_eV": 1.87, "hole_barrier_eV": 1.27, "hse06_band_gap_eV": 3.14, "interface_energy_J_per_m2": -0.19, "interface_energy_with_no_reservoir_J_per_m2": 0.47, "values_are": "means over the cells", "cells_without_a_result": 0, "barrier_standard_error_eV": 0.27, "barrier_standard_error_is": "from the 0.27 eV by which such a contact's cells usually scatter", "chemical_potentials_against_the_elements_eV": {"Si": -0.36, "C": -0.36, "Pt": -0.08, "Pb": -0.24}, "cells": [{"contact_face": "(111)", "contact_strains_percent": [6.3, 6.3], "area_angstrom2": 32.8, "formula": "C36Pb4Pt19Si42", "electron_barrier_eV": 1.87, "hole_barrier_eV": 1.27, "interface_energy_J_per_m2": -0.19, "rough_electron_barrier_at_the_opposite_face_eV": 0.45, "k_mesh": [6, 6, 1], "largest_force_eV_per_angstrom": 0.083, "relaxation_settled": true, "thickest_mixed_layer_angstrom": 0.9, "contact_atoms": 23, "contact_atoms_over_3.6_angstrom_from_the_semiconductors": 13, "structure_from_the_learned_potential": {"lattice_angstrom": [[6.152, 0.0, 0.0], [-3.076, 5.327, 0.0], [-0.563, -1.048, 37.759]], "species": ["Pb", "Pt", "Pt", "Pt", "Pt", "Pt", "Pt", "Pt", "Si", "Si", "Si", "Si", "C", "C", "C", "C", "Si", "Si", "Si", "Si", "C", "C", "C", "C", "Si", "Si", "Si", "Si", "C", "C", "C", "C", "Si", "Si", "Si", "Si", "C", "C", "C", "C", "Si", "Si", "Si", "Si", "C", "C", "C", "C", "Si", "Si", "Si", "Si", "C", "C", "C", "C", "Si", "Si", "Si", "Si", "C", "C", "C", "C", "Si", "Si", "Si", "Si", "C", "C", "C", "C", "Si", "Si", "Si", "Si", "C", "C", "C", "C", "Si", "Si", "Si", "Si", "Pt", "Pt", "Pt", "Si", "Si", "Pt", "Pt", "Pt", "Pb", "Pt", "Pt", "Pb", "Pt", "Pt", "Pt", "Pb", "Pt"], "cartesian_positions_angstrom": [[-0.016, 1.765, -16.087], [-1.63, 4.387, -15.945], [1.629, 4.391, -15.942], [3.077, 1.889, -15.95], [1.581, 0.864, -13.703], [4.569, 0.86, -13.698], [-0.002, 3.599, -13.701], [3.074, 3.549, -13.659], [1.522, 2.654, -12.256], [-1.525, 2.654, -12.256], [0.002, 0.015, -12.257], [3.073, -0.003, -12.212], [1.535, 2.66, -10.399], [-1.537, 2.66, -10.398], [-0.001, -0.001, -10.399], [-0.001, 5.325, -10.375], [3.075, 1.779, -9.752], [-0.001, 1.773, -9.754], [-1.543, 4.435, -9.752], [1.541, 4.435, -9.752], [3.075, 1.775, -7.881], [-1.54, 4.437, -7.881], [-0.001, 1.774, -7.882], [1.539, 4.437, -7.881], [1.537, 0.886, -7.235], [4.614, 0.886, -7.235], [-0.0, 3.549, -7.235], [3.075, 3.55, -7.232], [0.0, 3.551, -5.354], [1.538, 0.887, -5.354], [3.076, 3.551, -5.352], [4.614, 0.887, -5.354], [1.538, 4.439, -4.718], [3.076, 1.775, -4.718], [-1.538, 4.439, -4.718], [0.0, 1.775, -4.718], [1.538, 4.44, -2.836], [3.076, 1.776, -2.836], [-1.538, 4.44, -2.836], [0.0, 1.776, -2.836], [0.0, 0.0, -2.205], [-1.538, 2.664, -2.205], [3.076, 0.0, -2.205], [1.538, 2.664, -2.205], [0.0, 0.0, -0.312], [-1.538, 2.664, -0.312], [3.076, 0.0, -0.312], [1.538, 2.664, -0.312], [1.538, 4.44, 0.312], [3.076, 1.776, 0.312], [-1.538, 4.44, 0.312], [0.0, 1.776, 0.312], [1.538, 4.44, 2.199], [3.076, 1.776, 2.199], [-1.538, 4.44, 2.199], [0.0, 1.776, 2.199], [0.0, 3.552, 2.83], [1.538, 0.888, 2.83], [3.076, 3.552, 2.83], [4.614, 0.888, 2.83], [0.001, 3.556, 4.718], [1.539, 0.889, 4.725], [3.074, 3.548, 4.726], [4.618, 0.891, 4.731], [1.536, 4.437, 5.35], [3.076, 1.773, 5.359], [-1.539, 4.437, 5.343], [0.006, 1.787, 5.35], [-1.549, 4.433, 7.225], [0.015, 1.802, 7.237], [1.535, 4.438, 7.24], [3.078, 1.765, 7.257], [3.07, 5.35, 7.828], [4.617, 2.66, 7.876], [1.559, 2.672, 7.912], [-0.013, 5.306, 7.871], [-3.093, 5.396, 9.676], [-1.533, 2.648, 9.781], [1.603, 2.68, 9.857], [-0.044, 5.262, 9.771], [0.034, 1.806, 10.446], [1.593, 4.502, 10.457], [3.137, 1.69, 10.446], [-1.653, 4.425, 10.37], [0.845, 5.898, 12.516], [0.247, 1.959, 12.792], [-2.87, 4.475, 12.489], [2.561, 2.382, 13.33], [-0.634, 4.137, 13.193], [0.991, 3.531, 14.981], [2.431, 0.58, 14.992], [-2.069, 3.375, 15.079], [-0.592, 0.706, 15.233], [-2.036, 5.154, 17.374], [0.906, 5.117, 17.365], [2.472, 2.464, 17.281], [-0.557, 2.583, 17.34], [4.03, 1.638, 19.505], [0.971, 1.645, 19.537], [-0.564, 4.283, 19.711], [2.524, 4.241, 19.51]]}, "structure_relaxed_in_r2scan": {"lattice_angstrom": [[6.152, 0.0, 0.0], [-3.076, 5.327, 0.0], [-0.549, -1.033, 37.701]], "species": ["Pb", "Pt", "Pt", "Pt", "Pt", "Pt", "Pt", "Pt", "Si", "Si", "Si", "Si", "C", "C", "C", "C", "Si", "Si", "Si", "Si", "C", "C", "C", "C", "Si", "Si", "Si", "Si", "C", "C", "C", "C", "Si", "Si", "Si", "Si", "C", "C", "C", "C", "Si", "Si", "Si", "Si", "C", "C", "C", "C", "Si", "Si", "Si", "Si", "C", "C", "C", "C", "Si", "Si", "Si", "Si", "C", "C", "C", "C", "Si", "Si", "Si", "Si", "C", "C", "C", "C", "Si", "Si", "Si", "Si", "C", "C", "C", "C", "Si", "Si", "Si", "Si", "Pt", "Pt", "Pt", "Si", "Si", "Pt", "Pt", "Pt", "Pb", "Pt", "Pt", "Pb", "Pt", "Pt", "Pt", "Pb", "Pt"], "cartesian_positions_angstrom": [[-0.026, 1.75, -16.07], [-1.625, 4.383, -15.945], [1.628, 4.392, -15.939], [3.076, 1.895, -15.949], [1.567, 0.87, -13.718], [4.588, 0.871, -13.71], [0.005, 3.582, -13.715], [3.077, 3.552, -13.648], [1.521, 2.65, -12.266], [-1.516, 2.655, -12.266], [0.002, 0.022, -12.265], [3.075, -0.002, -12.255], [1.534, 2.662, -10.388], [-1.535, 2.662, -10.388], [-0.001, 0.004, -10.388], [-0.001, 5.328, -10.39], [3.076, 1.779, -9.763], [-0.0, 1.776, -9.755], [-1.541, 4.438, -9.762], [1.54, 4.438, -9.763], [3.076, 1.776, -7.877], [-1.538, 4.439, -7.877], [-0.0, 1.776, -7.872], [1.537, 4.439, -7.878], [1.538, 0.888, -7.24], [4.613, 0.888, -7.24], [-0.0, 3.551, -7.24], [3.076, 3.551, -7.241], [-0.0, 3.552, -5.35], [1.538, 0.888, -5.35], [3.076, 3.551, -5.351], [4.614, 0.888, -5.35], [1.538, 4.439, -4.72], [3.076, 1.776, -4.72], [-1.538, 4.44, -4.72], [0.0, 1.776, -4.72], [1.538, 4.44, -2.836], [3.076, 1.776, -2.836], [-1.538, 4.44, -2.836], [0.0, 1.776, -2.836], [0.0, 0.0, -2.205], [-1.538, 2.664, -2.205], [3.076, 0.0, -2.205], [1.538, 2.664, -2.205], [0.0, 0.0, -0.312], [-1.538, 2.664, -0.312], [3.076, 0.0, -0.312], [1.538, 2.664, -0.312], [1.538, 4.44, 0.312], [3.076, 1.776, 0.312], [-1.538, 4.44, 0.312], [0.0, 1.776, 0.312], [1.538, 4.44, 2.199], [3.076, 1.776, 2.199], [-1.538, 4.44, 2.199], [0.0, 1.776, 2.199], [0.0, 3.552, 2.83], [1.538, 0.888, 2.83], [3.076, 3.552, 2.83], [4.614, 0.888, 2.83], [-0.004, 3.558, 4.71], [1.535, 0.89, 4.719], [3.069, 3.549, 4.718], [4.614, 0.891, 4.724], [1.531, 4.439, 5.354], [3.072, 1.775, 5.361], [-1.545, 4.437, 5.344], [0.002, 1.79, 5.35], [-1.558, 4.434, 7.217], [0.009, 1.805, 7.228], [1.528, 4.441, 7.236], [3.072, 1.77, 7.252], [3.065, 5.355, 7.832], [4.612, 2.661, 7.879], [1.552, 2.676, 7.916], [-0.025, 5.31, 7.868], [-3.098, 5.4, 9.681], [-1.535, 2.648, 9.778], [1.593, 2.69, 9.849], [-0.061, 5.266, 9.759], [0.03, 1.809, 10.45], [1.578, 4.516, 10.461], [3.128, 1.698, 10.438], [-1.655, 4.422, 10.362], [0.854, 5.851, 12.492], [0.272, 1.927, 12.804], [-2.842, 4.426, 12.496], [2.577, 2.353, 13.358], [-0.603, 4.104, 13.233], [1.027, 3.53, 14.985], [2.422, 0.555, 14.974], [-2.059, 3.358, 15.103], [-0.586, 0.718, 15.247], [-2.002, 5.145, 17.388], [0.924, 5.125, 17.374], [2.468, 2.439, 17.257], [-0.533, 2.613, 17.35], [4.039, 1.664, 19.469], [0.976, 1.65, 19.521], [-0.544, 4.298, 19.686], [2.538, 4.222, 19.476]]}}], "notes_on_the_results": {"notes": ["a negative interface energy may mean that the two crystals gain by reacting, or may come from where a free chemical potential was put in its range. The barrier is that of the arrangements found, and another search could give a different one", "the search could add or remove atoms at the chemical potentials given, as if from a reservoir, and the interface energy includes what that gained; had the two crystals been their only source, with pure elements left over, the same cells would give 0.47 J/m², or less if those elements reacted in turn"]}, "run_times": ["structure search with the learned potential PET-MAD (101 atoms): 549 s on 16 vCPUs (AMD EPYC).", "r²SCAN relaxation in our DFT code (101 atoms): 366 s on 16 vCPUs (Intel Xeon).", "r²SCAN single point in our DFT code (101 atoms): 247 s on 16 vCPUs (AMD EPYC)."]}